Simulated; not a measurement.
{"fragment": "CCO", "formula": "C2O", "face": "Mo(110)", "about": "Part of a network of reactions for the thermal atomic layer deposition of Mo on itself. The slab was cut from the crystal at rev-vdW-DF2's lattice (a = 3.149 Å), and is 6.7 Å thick, with its lowest 50% of atoms held. In rev-vdW-DF2's tests of this slab with Cl, CO and an adatom, a finer k-mesh than the energies' moved an energy of adsorption by up to 0.03 eV (1.5%), a wider cell (where the site was the same) by 0.02 eV (0.8%), and more held layers by 0.02 eV (0.9%), where the percentages are of those energies' mean size. ", "method": "Plane-wave PAW DFT. rev-vdW-DF2 made the structures and vibrations, from starts that learned potentials proposed, and r²SCAN+rVV10, optB88-vdW and RPBE are single points on those structures. optB88-vdW is close kin to rev-vdW-DF2, so their agreement shows little, and RPBE has no dispersion, so it binds large fragments too weakly. A star marks what is adsorbed. Each fragment is alone in its cell on a clean face, where a film that grows is crowded and rough. Energies are electronic, with no zero-point energy unless they say so. The slab is Mo64, with its lowest 32 atoms held, in a cell of 1.12 nm² by 22.5 Å, with a dipole correction. Its k-mesh is 2×2 shifted for structures and 3×3 for energies, which are extrapolated from a Gaussian smearing of 0.2 eV. Each energy had a search for lower electronic states. rev-vdW-DF2's also tested for a magnet, and the other methods have spin only where it found one. Free molecules and solids were relaxed in rev-vdW-DF2 too, in cells and meshes of their own, and each method has one cutoff for them and the slab. Atoms count as bonded within 1.22 times the sum of their covalent radii plus 0.1 Å, and hollows of different stacking aren't told apart. Wavenumbers are with the slab held still, so by the reduced mass the stretch of a bond to one of its atoms is too low, by up to about half where that atom is much the lighter.", "search": "The learned potential PET-MAD relaxed 112 starts, which were made by docking it at random sites. It then tried 64 changes to the lowest. Another learned potential relaxed 144 more starts. DFT relaxed 5 of the proposed structures.", "known_errors": ["Against 9 binding energies of H, O and small molecules on Ru, Rh and Ir, derived from measurements, the mean absolute error was 0.33 eV (29% of the mean size) in rev-vdW-DF2, 0.49 (43%) in r²SCAN+rVV10, 0.33 (29%) in optB88-vdW and 0.29 (25%) in RPBE. In rev-vdW-DF2, all of them were too strong. RPBE's error is mostly that of NH₃ and two alkanes, which it binds too weakly or not at all. In rev-vdW-DF2, 7 differences between them of over 0.2 eV (0.61 on average) were 25% off, and 100% had the right sign. So rev-vdW-DF2 missed our pass mark (0.2 eV and 25%, with differences under 50% off and 85% right in sign). Trends between faces are barely tested. No measured case had a halogen, a precursor or a large ligand, or was on Mo or a compound.", "No measured case had B, Si, P, a bare cluster or a C–C scission, and the error in an energy of formation grows with each atom.", "A random 75 early fragments were searched again, about three times as hard and from another seed. In rev-vdW-DF2 that found a state over 0.1 eV lower (3% of a mean formation energy) in 6 of them, by at most 0.8 eV. The larger ones among them had had about 50 to 65 starts on PET-MAD, where later ones have 112."], "formation_energy_eV": {"reaction": "2 CH4(g) + H2O(g) → CCO* + 5 H2(g)", "rev-vdW-DF2": 1.95, "r²SCAN+rVV10": 2.22, "optB88-vdW": 1.95, "RPBE": 2.77, "range": "0.82 eV, 37% of their mean size (0.27 eV without RPBE)", "signs": "agree"}, "in_rev-vdW-DF2": {"bonded": "C to 3 Mo (×2); O to 1 Mo", "bonds_to_the_slab_Å": {"C1–Mo(s)": [2.04, 2.23, 2.23], "C2–Mo(s)": [2.18, 2.34, 2.34], "O3–Mo(s)": [2.24]}, "own_bonds_Å": {"C1–C2": 1.38, "C2–O3": 1.28}, "bader_charge_e": -1.46, "bader_charges_e": {"C1": -0.71, "C2": 0.28, "O3": -1.04}, "work_function_eV": {"clean": 4.84, "with_it": 5.12}, "d_band_centre_of_the_bonded_atoms_when_clean_eV": -0.21, "largest_move_of_a_slab_atom_Å": 0.16, "wavenumbers_cm-1": "158 238 260 281 369 390 621 965 1521", "poses_and_their_eV_above_it_on_the_structures_mesh": [["C to 3 Mo (×2); O to 1 Mo", 0.0], ["C to 4 Mo", 0.08], ["C to 3 Mo (×2); O to 2 Mo", 0.18], ["C to 3 Mo; C to 2 Mo; O to 2 Mo", 0.35]], "structure_Å": "C1 0.00 0.00 1.38; C2 1.12 -0.79 1.55; O3 1.97 -1.40 2.29; Mo(s) -0.38 -1.71 0.01; Mo(s) -1.32 0.93 0.13; Mo(s) 1.48 0.93 0.01; Mo(s) 2.46 -1.74 0.12"}, "run_times": ["a search for a fragment's poses with the learned potential PET-MAD (67 atoms): 355 s on 16 vCPUs (AMD EPYC).", "relaxations with a learned potential, and not DFT (67 atoms): 18 s on one shared H100.", "rev-vdW-DF2 relaxation of a slab, 6 runs (64 to 67 atoms): 29 to 178 s each on 16 vCPUs (AMD EPYC).", "rev-vdW-DF2 single point on a slab, with a search for lower electronic states, 4 runs (64 to 67 atoms): 19 to 371 s each on 16 vCPUs (AMD EPYC).", "r²SCAN+rVV10 single point on a slab, with a search for lower electronic states, 2 runs (64 to 67 atoms): 123 to 183 s each on 16 vCPUs (AMD EPYC).", "optB88-vdW single point on a slab, with a search for lower electronic states, 2 runs (64 to 67 atoms): 37 to 65 s each on 16 vCPUs (AMD EPYC).", "RPBE single point on a slab, with a search for lower electronic states, 2 runs (64 to 67 atoms): 32 to 48 s each on 16 vCPUs (AMD EPYC).", "rev-vdW-DF2 force constants of an adsorbate by finite differences in the DFT code (67 atoms): 415 s on 16 vCPUs (Intel Xeon)."]}